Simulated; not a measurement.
{"formula": "Na3Pu3VS8", "space_group": "R-3m", "property": "electric field gradients and quadrupole couplings", "method": {"name": "r²SCAN", "program": "dft", "known_error": "In our tests on 74 crystals, none a known magnet or with a U, 83 quadrupole couplings lay typically 10% from the measured ones, but small ones can be far off, and in four salts with nearly degenerate d orbitals Fe's Mössbauer splittings were mostly 1.6 to 3 times too large."}, "notes": ["The gradients are for atoms at rest. Vzz is the tensor's principal value of largest size. A coupling is the size of eQVzz/h, for the isotope's tabulated quadrupole moment Q (Stone, IAEA, INDC(NDS)-0833, 2021). A site's number counts its element's sites in the structure's order.", "Spin–orbit coupling is left out, which can move the gradients at and beside Pu. In our tests it moved some heavy elements' by next to nothing, and Bi's in Bi₂Se₃ by over half.", "The gradients are those of the magnetic state, whose order, uneven filling of the orbitals or slight distortion can give a site a gradient or an asymmetry that the structure's symmetry forbids. Where it makes a site's atoms differ, the largest is given. An NQR line leaves out the hyperfine field of that order, which would split it.", "The remaining notes are on the crystal's structure and ground state.", "A partly filled 5f shell has several states in r²SCAN, and a calculation can end in one that is up to 0.1 eV per atom above the lowest, with another gap and another ranking of the magnetic orders.", "r²SCAN puts the filled 5f levels of plutonium too high and the empty ones too low, which can close a gap, and then makes its magnetic order unreliable.", "Without a U, r²SCAN can turn an insulating sulfide or selenide with moments into a metal, as r²SCAN did GaV₄S₈ in our tests, though most such metals had no gap in HSE06 either.", "r²SCAN can give a metal moments that are too large, or that the real one lacks, and can choose the wrong order."], "caution": "Some of these results are doubtful; see the notes after them.", "values": {"sites": {"Na": {"Vzz_1e21_V_per_m2": -0.28, "asymmetry": 0.7, "Vzz_axis": "at 59° to its shortest bond (to S)", "isotope": "23Na", "quadrupole_coupling_size_MHz": 0.692, "highest_NQR_line_MHz": 0.373}, "Pu": {"Vzz_1e21_V_per_m2": null}, "V": {"Vzz_1e21_V_per_m2": 5.9, "asymmetry": 0.0, "isotope": "51V", "quadrupole_coupling_size_MHz": 7.42, "highest_NQR_line_MHz": 1.59}, "S1": {"Vzz_1e21_V_per_m2": 0.05, "asymmetry": 0.0, "isotope": "33S", "quadrupole_coupling_size_MHz": 0.085, "highest_NQR_line_MHz": 0.043}, "S2": {"Vzz_1e21_V_per_m2": 2.33, "asymmetry": 0.53, "isotope": "33S", "quadrupole_coupling_size_MHz": 3.91, "highest_NQR_line_MHz": 2.05}}}, "structure": {"cell": {"a": 7.9, "c": 19.854}, "sites": [["Na", "9d", 0.5, 0, 0.5], ["Pu", "9e", 0.5, 0, 0], ["V", "3a", 0, 0, 0], ["S", "6c", 0, 0, 0.255], ["S", "18h", 0.1532, 0.8468, 0.0698]], "relaxed_in": "r²SCAN", "starting_structure": "a calculated one from the Alexandria database"}, "ground_state": {"method": "r²SCAN", "program": "dft", "energy_above_hull_meV_per_atom": 21, "magnetic_order": "ferromagnetic", "kind_of_order_is_decided_in_this_method": false}, "notes_on_the_results": {"notes": ["In 10²¹ V/m², Vzz comes out as +20.8 (asymmetry 0.10) at Pu. That isn't given as a value, since the f shell may be partly filled, and this calculation can't be relied on for which of its orbitals are filled.", "At V, S1 and S2, a coarser mesh of k-points may change the gradient by up to a quarter, or by 0.04 × 10²¹ V/m² where it is small.", "The remaining notes are on the crystal's structure and ground state.", "The ground state's moments on plutonium are the spins alone, without the orbital moments that spin–orbit coupling brings. The real moments on plutonium, and their order, may be quite different, or they may vanish.", "The magnetic order is undecided, since the lowest states are too close to rank with confidence.", "The V ions lie on a symmetry axis and, by a rough count from the net moment, may have their d level partly filled, and no run started from a Jahn–Teller distortion that alternates from ion to ion. So r²SCAN could have missed a gap that needs such a distortion, or an order of the orbitals or charges.", "Spin–orbit coupling takes the ground state's density of states at the Fermi level from 0.51 to 0.67 per eV per atom. So large a change may come from a sharp peak, and is then unreliable."]}, "run_times": {"this_property": ["r²SCAN single point with electric field gradients, 2 runs (15 atoms, spin-polarised): 49 s (320 k-points) and 84 s (8×8×8 k-mesh) on 16 vCPUs (Intel Xeon)."]}}